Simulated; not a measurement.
{"stack_from_the_bottom_up": "Rh(111) | 6 atomic planes of Ta-terminated Ta2N(0001) | Rh(111)", "subject": "The electrical resistance and the adhesion of a thin crystalline layer between two conductors, as at the floor of a via in a chip's wiring.", "series": ["Conductors on both sides of 6 atomic planes of Ta-terminated Ta2N(0001) (what changes is the conductor, and with it the match of the lattices)", "Liners between two crystals of Rh(111) (what changes is the liner, which is one sheet, a film of about 1 nm, or a few such films)"], "method": {"structure": "Plane-wave PAW r²SCAN in our DFT code, at 0 K, with a smooth cutoff centred on 510 eV and no spin–orbit coupling. The slab has 58 atoms and 25 Å², with vacuum beyond it and a dipole correction. Its crystals share one plane lattice, at which each bulk was relaxed along the normal. Each lead's outer planes keep that bulk's spacing, and the upper ones move as one block. The rest was relaxed with 28 k-points in the plane and 0.2 eV of Gaussian smearing, without spin.", "search": "The learned potentials PET-MAD-XS and PET-MAD proposed forms, in 405 relaxations and short anneals. Those varied each crystal's translation and twin, and the number of each lead's atoms at its face (by whole formula units), which come from or go to its bulk. 2 of 2 independent searches ended within 0.01 J/m² of PET-MAD's lowest. r²SCAN relaxed 3 forms, and the lowest that kept both leads' crystals whole is given, whose start PET-MAD had put 0.02 J/m² over its own. The faces, their terminations and orientation, and the repeat were chosen, and not searched. The interfaces were kept sharp, so mixing and reaction weren't tried.", "resistance": "Landauer transmission at zero bias between two semi-infinite perfect crystals, from plane-wave PAW DFT in our DFT code, in r²SCAN, PBEsol and LAK (the meta-GGA of Lebeda, Aschebrock and Kümmel), all on one structure. The junction's potential comes from a slab of 98 atoms, with about 15 Å or more of each crystal, k-points that span 38 Å or more, a Gaussian smearing of 0.1 eV and no search for lower electronic states. Each crystal's potential comes from a bulk run of its own. The plane waves fade out smoothly around 510 eV in r²SCAN, 480 eV in PBEsol and 570 eV in LAK. The conductance per area, G, is averaged over the electrons' energies at 300 K, with the atoms at rest, and is summed over 202 inequivalent k-points in r²SCAN, on a fixed mesh of 20×20. With G₁ and G₂ the perfect crystals' ballistic conductances, the specific resistance is 1/G − (1/G₁ + 1/G₂)/2, a formula that takes the arriving electrons' directions to be randomised. 1 fΩ m² is 10⁻¹⁵ Ω m².", "adhesion": "The work of adhesion parts two materials. A bare lead is left with a perfect, pure face, for which any atoms come from or go to its bulk, and a film stays on its other side. The stack has the same layers from both ends, so only its upper side was parted. Each half keeps the stack's plane lattice, and was shaken and relaxed by r²SCAN, with no search for reconstructions. The energies are single points with 72 k-points and 0.15 eV of smearing, extrapolated to none, each with a search for lower electronic states, which tries other magnetic orders in r²SCAN only. PBEsol and RPBE use r²SCAN's structures, scaled evenly to their own mean volume of the two leads."}, "checks_and_errors": {"resistance": "This method missed its lab check. On sharp joins of 27 pairs of elemental metals, the main method differed from the resistances measured in cold, mostly sputtered multilayers by a factor of 1.8 on average, with 16 too high, and several off by over threefold. A magnet counted by a quarter of the sum of its two spins' resistances. Without the 4 pairs that mix most in those samples the mean factor was 1.6. Where two pairs' measurements differ by over 75%, it ordered them rightly 83% of the time. Through a layer of h-BN it was many orders of magnitude under the one measurement, whose transferred sheet may not have been in clean contact. We found no usable measurement for a conducting liner, a residue or a compound's join. As a second code, SIESTA with TBtrans repeated 88 of our smaller junctions in PBEsol, on the same structures and by the same formula. Of those, 53 had a liner or residue, and 81 were drawn at random. It gave no result on 2 more. It hadn't finished 2 more. Our DFT code's whole resistance differed from SIESTA's by a median 1.9%, and by at most 17%.", "adhesion": "Works of adhesion missed our lab check, on 12 similar pairs, nearly all with Cu. Clean cells at 0 K differed from the measurements, most of which were made hot, by 99% of their size on average (10 too high).", "our_tests_of_these_stacks": "In 12 stacks, longer leads with refined k-points moved the resistance by under 4%, but by 9% through graphene. In eight, denser k-points moved the work by under 1%. Relaxing 4 Å more of each lead moved the work by up to 3%, and the resistance by up to 4% in six joins and by 5, 9 and 21% through three crystalline films. In 11 such stacks drawn at random, a search of twice the effort from another seed found a form over 0.01 J/m² lower once, by 0.08 J/m². The match matters more: Mo(001) | TiN(001) | Mo(001) had about three times the resistance and twice the adhesion with Mo[100] along TiN[110], atom for atom, as with their cube axes aligned, at 8:9 cells.", "limits": "The film has no vacancies or grain boundaries, and its atoms are at rest, so it lacks a real film's own resistivity, and its resistance needn't rise with its thickness. A real liner is often amorphous, off its formula or oxidised. A small repeat has no widely spaced misfit dislocations, and fixes the crystals' orientation and strain."}, "layers_in_r²SCAN": {"lower Rh": {"crystal": "fcc", "surface_cells": 4, "principal_strains_in_the_plane_percent": [-0.3, -0.3], "strain_along_the_normal_percent": 0.2}, "Ta2N": {"crystal": "anti-CdI2 type", "surface_cells": 3, "principal_strains_in_the_plane_percent": [0.6, 0.6], "height_from_its_lowest_atom_to_its_highest_A": 7.43, "mean_and_largest_distance_of_an_atom_from_its_crystal's_site_A": [0.04, 0.08], "least_angle_between_its_closest_rows_of_metal_atoms_and_those_of_the_crystal_below_deg": 30}, "upper Rh": {"crystal": "fcc", "surface_cells": 4, "principal_strains_in_the_plane_percent": [-0.3, -0.3], "strain_along_the_normal_percent": 0.2, "least_angle_between_its_closest_rows_of_metal_atoms_and_those_of_the_crystal_below_deg": 30, "orientation": "the lower lead's"}, "atoms_added_to_the_lower_and_the_upper_lead's_perfect_face": [0, 0]}, "resistance": {"by_method": {"r²SCAN": {"specific_resistance_fOhm_m2": 1.29, "conductance_per_fOhm_m2": 0.5742, "perfect_crystal's_ballistic_conductance_per_fOhm_m2": 2.22, "percent_of_channels_reflected": 74.1, "change_in_the_resistance_on_every_other_k_point_percent": -5.3}, "PBEsol": {"specific_resistance_fOhm_m2": 1.23, "conductance_per_fOhm_m2": 0.5941, "perfect_crystal's_ballistic_conductance_per_fOhm_m2": 2.22, "percent_of_channels_reflected": 73.2, "change_in_the_resistance_on_every_other_k_point_percent": -4.9}, "LAK": {"specific_resistance_fOhm_m2": 1.33, "conductance_per_fOhm_m2": 0.5615, "perfect_crystal's_ballistic_conductance_per_fOhm_m2": 2.23, "percent_of_channels_reflected": 74.8, "change_in_the_resistance_on_every_other_k_point_percent": -4.8}}, "range_across_methods_as_percent_of_their_mean": 7.8, "what_it_adds_to_a_via_of_10_by_10_nm_in_r²SCAN_ohm": 12.9}, "adhesion": {"Ta2N | upper Rh": {"work_of_adhesion_J_m2": {"r²SCAN": 5.75, "PBEsol": 5.93, "RPBE": 4.95}, "work_functions_of_the_parted_faces_in_r²SCAN_eV": {"lower half": 4.89, "upper half": 5.15}}}, "with_copper_for_comparison": {"Cu(111) | 6 atomic planes of Ta-terminated Ta2N(0001) | Cu(111)": {"specific_resistance_fOhm_m2": {"r²SCAN": 1.85, "PBEsol": 1.7, "LAK": 1.87}, "work_of_adhesion_J_m2": {"r²SCAN": 3.95, "PBEsol": 4.19, "RPBE": 3.22}}}, "bonds_and_charges_in_r²SCAN": {"lower Rh | Ta2N": {"spacing_of_the_two_first_layers_A": 2.18, "their_ranges_of_heights_A": [0.08, 0.0], "pairs_of_the_two_materials": {"Rh-N": {"shortest_A": 3.49}, "Rh-Ta": {"shortest_A": 2.43, "within_3.44_A": {"per_nm2": 48.3, "mean_A": 2.88}}}, "atoms_at_the_interface": {"lower Rh": {"Rh": {"atoms": 4, "mean_bader_charge_e": -0.4, "mean_hirshfeld_moment_muB": -0.02}}, "Ta2N": {"Ta": {"atoms": 3, "mean_bader_charge_e": 1.46, "mean_hirshfeld_moment_muB": 0.0}}}}, "Ta2N | upper Rh": {"spacing_of_the_two_first_layers_A": 2.18, "their_ranges_of_heights_A": [0.0, 0.08], "pairs_of_the_two_materials": {"N-Rh": {"shortest_A": 3.49}, "Ta-Rh": {"shortest_A": 2.43, "within_3.44_A": {"per_nm2": 48.3, "mean_A": 2.88}}}, "atoms_at_the_interface": {"Ta2N": {"Ta": {"atoms": 3, "mean_bader_charge_e": 1.46, "mean_hirshfeld_moment_muB": 0.0}}, "upper Rh": {"Rh": {"atoms": 4, "mean_bader_charge_e": -0.4, "mean_hirshfeld_moment_muB": -0.02}}}}, "the leads' deeper relaxed planes": {"lower Rh": {"Rh": {"atoms": 8, "mean_bader_charge_e": -0.01, "mean_hirshfeld_moment_muB": -0.07}}, "upper Rh": {"Rh": {"atoms": 8, "mean_bader_charge_e": -0.01, "mean_hirshfeld_moment_muB": -0.07}}}, "net_bader_charge_e_per_nm2": {"lower Rh": -6.6, "Ta2N": 13.3, "upper Rh": -6.7}}, "notes": ["r²SCAN found moments of up to 0.3 μB in the stack, 0.3 μB in the lower half and 0.4 μB in the upper half, counting the slab's far faces. The other methods' single points lost them, so those moments may be an artefact of r²SCAN."], "structure": {"about": "The relaxed slab. Its first 8 atoms and its next 8 are perfect crystal, which the lower and the upper lead continue.", "cell_A": [[5.3581, 0.0, 0.0], [-2.679, 4.6402, 0.0], [0.0, 0.0, 43.0]], "atoms_A": [["Rh", 0.0, 3.093, 8.698], ["Rh", 1.34, 0.773, 8.698], ["Rh", 2.679, 3.093, 8.698], ["Rh", 4.019, 0.773, 8.698], ["Rh", -1.34, 3.867, 6.5], ["Rh", 0.0, 1.547, 6.5], ["Rh", 1.34, 3.867, 6.5], ["Rh", 2.679, 1.547, 6.5], ["Rh", 4.032, 0.779, 33.762], ["Rh", 2.692, 3.099, 33.762], ["Rh", 1.353, 0.779, 33.762], ["Rh", 0.013, 3.099, 33.762], ["Rh", 0.013, 0.005, 35.961], ["Rh", -1.326, 2.326, 35.961], ["Rh", 2.692, 0.005, 35.961], ["Rh", 1.353, 2.326, 35.961], ["Rh", 4.071, 0.707, 15.316], ["Rh", 2.684, 3.098, 15.399], ["Rh", 1.378, 0.858, 15.318], ["Rh", -0.082, 3.093, 15.318], ["Rh", 2.718, 1.549, 13.063], ["Rh", 1.324, 3.839, 13.062], ["Rh", 0.002, 1.55, 13.074], ["Rh", -1.355, 3.902, 13.063], ["Rh", 1.344, 2.315, 10.867], ["Rh", 2.681, 0.001, 10.865], ["Rh", -1.334, 2.327, 10.868], ["Rh", -0.004, 0.002, 10.867], ["Ta", 3.554, 1.591, 17.517], ["Ta", -1.798, 4.598, 17.518], ["Ta", 0.951, 3.097, 17.516], ["N", 2.69, 3.097, 18.884], ["N", 0.01, 1.549, 18.767], ["N", 2.689, 0.003, 18.776], ["Ta", 1.795, 1.551, 20.057], ["Ta", 4.476, 0.004, 20.057], ["Ta", -0.882, 3.095, 20.057], ["Ta", 3.577, 1.547, 22.405], ["Ta", 0.9, 0.0, 22.405], ["Ta", 0.898, 3.096, 22.404], ["N", 2.684, 3.094, 23.577], ["N", 0.006, 1.548, 23.686], ["N", 2.685, 0.002, 23.694], ["Ta", 1.814, 1.594, 24.944], ["Ta", 1.82, 4.6, 24.945], ["Ta", -0.935, 3.094, 24.946], ["Rh", 3.985, 0.845, 27.146], ["Rh", 2.692, 3.093, 27.063], ["Rh", 1.32, 0.693, 27.145], ["Rh", 0.101, 3.099, 27.142], ["Rh", 5.337, 0.003, 29.398], ["Rh", -1.307, 2.354, 29.399], ["Rh", 2.695, 0.001, 29.387], ["Rh", 1.372, 2.29, 29.398], ["Rh", -1.329, 3.877, 31.594], ["Rh", 0.013, 1.551, 31.596], ["Rh", 1.35, 3.866, 31.593], ["Rh", 2.698, 1.55, 31.594]]}, "run_times": ["r²SCAN relaxation of a bulk crystal, in our DFT code (1 atoms): 6 s on 8 vCPUs (AMD EPYC).", "r²SCAN relaxation of a bulk crystal, in our DFT code (3 atoms): 16 s on 16 vCPUs (Intel Xeon).", "r²SCAN relaxation of the bulk crystals on their common plane lattice, in our DFT code (3 atoms): 43 s on 16 vCPUs (AMD EPYC).", "search for the stack's forms with the learned potentials PET-MAD-XS and PET-MAD, 2 runs (58 atoms): 316 to 457 s each on 16 vCPUs (AMD EPYC).", "r²SCAN relaxation of the stack, in our DFT code, 3 runs (58 atoms): 15 to 20 s each on one H200.", "r²SCAN single point, in our DFT code (58 atoms): 103 s on one H200.", "r²SCAN relaxation of one of the parted halves, in our DFT code, 2 runs (20 to 38 atoms): 36 to 80 s each on 16 vCPUs (AMD EPYC).", "r²SCAN single point, in our DFT code, 2 runs (20 to 38 atoms): 977 to 1,991 s each on 16 vCPUs (AMD EPYC, Intel Xeon).", "PBEsol relaxation of a bulk crystal, in our DFT code (1 atoms): 5 s on 8 vCPUs (AMD EPYC).", "PBEsol single point, in our DFT code, 2 runs (38 to 58 atoms): 16 to 25 s each on one H200.", "RPBE relaxation of a bulk crystal, in our DFT code (1 atoms): 5 s on 8 vCPUs (AMD EPYC).", "RPBE single point, in our DFT code, 2 runs (38 to 58 atoms): 27 to 31 s each on one H200.", "PBEsol single point, in our DFT code (20 atoms): 109 s on 16 vCPUs (AMD EPYC).", "RPBE single point, in our DFT code (20 atoms): 195 s on 16 vCPUs (AMD EPYC).", "r²SCAN transmission in our DFT code (98 atoms): 59 s on one H200.", "PBEsol transmission in our DFT code (98 atoms): 39 s on one H200.", "LAK transmission in our DFT code (98 atoms): 81 s on one H200."]}